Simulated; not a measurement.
{"formula": "Ag3VSe3S", "space_group": "R3m", "property": "point defect", "of": {"defect": "F on S's site"}, "method": {"name": "HSE06 supercell at one k-point, with the atoms held where r²SCAN+rVV10 left them after a search in PBEsol, and corrected for its size", "program": "VASP 6.6.1, with our DFT code for the band gap and the permittivities, and pydefect 0.10.1 for the correction"}, "notes": ["Charges from +1 to −1 were calculated, in a supercell of 48 atoms whose images lie 10.3 Å apart. There, at one mean-value k-point, away from Γ, VASP relaxed twelve defect structures with PBEsol, and then, with r²SCAN+rVV10, the best at each charge that the defect held. A relaxation stops, often at its first step in the second functional, once it is predicted to gain under 4 meV more in the first or 8 meV in the second, and that gain is counted. One that runs out of steps may have up to 50 meV left. The size correction (after Kumagai and Oba) uses a static permittivity of 6.5 to 6.9 by axis.", "The remaining notes are on the crystal's structure and ground state.", "r²SCAN+rVV10 puts Cu's and Ag's filled d levels too high, so such a compound's gap is typically 0.6 to 1.1 eV too narrow, and can close."], "caution": "Some of these results are doubtful; see the notes after them.", "values": {"host_band_gap_eV": 1.55, "stable_charges": [0], "further_charges_may_be_stable": true, "transition_levels": []}, "structure": {"cell": {"a": 8.378, "c": 10.852}, "sites": [["Ag", "9b", 0.1674, 0.8326, 0], ["V", "3a", 0, 0, 0.1655], ["Se", "9b", 0.1562, 0.8438, 0.2374], ["S", "3a", 0, 0, 0.9614]], "relaxed_in": "r²SCAN+rVV10", "starting_structure": "a calculated one from the Open Quantum Materials Database"}, "ground_state": {"method": "r²SCAN+rVV10", "program": "our DFT code", "energy_above_hull_meV_per_atom": 92, "magnetic_order": "none"}, "notes_on_the_results": {"notes": ["VASP then ran HSE06 on three of the defect's structures and on the perfect cell, with the atoms held. Those are the states that were stable in r²SCAN or might become so, and the hybrid hasn't tested any other charge. The valence-band top is the perfect cell's highest level, moved by r²SCAN's step from its k-point to the true top, and the gap of 1.5 eV is HSE06's by our DFT code.", "The defect is neutral at every Fermi level, with no level found in the gap. No positive state was found to be stable in the gap (though the crossing (+1/0) lies only 0.31 eV inside the valence band). No negative state was found to be stable in the gap (though the crossing (0/−1) lies only 0.35 eV inside the conduction band).", "Counting from the valence-band top, the study from r²SCAN+rVV10's energies, in the same gap, has (+1/0) at 0.10 eV; (0/−1) at 1.41 eV.", "At a charge of 0, with one unpaired electron and 85% of the atoms' spin on one V, it has 1 V at 1.80 Å, where S had 1 V at 2.21 Å and 3 Ag at 2.46 Å (of which 3 Ag are now 2.93 to 3.08 Å away), and lies 0.7 Å off the site.", "In our runs such a defect very seldom keeps an odd electron at every Fermi level, so another stable charge and its level may well have been missed. Only the nearest neighbours are listed, so longer bonds may be left out."], "on_the_method": {"known_error": "Twenty donors' levels were 0.13 eV from measured ones on average, but the eight deeper than 0.1 eV were 0.3 off and the worst 1.2."}}, "run_times": {"this_property": ["Our DFT code, r²SCAN single point, 2 runs (8 atoms): 10 s (54 k-points) and 15 s (196 k-points) on 4 vCPUs (AMD EPYC).", "Our DFT code, r²SCAN single point with band energies, 3 runs (8 atoms, 108 k-points): from 9 s (bands at 8 k-points) to 44 s (bands at 26 k-points) on 4 vCPUs, summing to 85 s.", "Our DFT code, HSE06 single point with band energies (8 atoms, 80 k-points, bands at 3 k-points): 2.4 min on 16 vCPUs (Intel Xeon).", "Our DFT code, r²SCAN single point with band energies (8 atoms, 108 k-points, bands at 4 k-points): 11 s on 4 vCPUs (Intel Xeon).", "Our DFT code, r²SCAN DFPT Γ-point phonons, permittivity and Born charges with their ground state (8 atoms, 108 k-points, further k-points of its own for the field's response): 53 s on 16 vCPUs (Intel Xeon).", "pydefect, finite-size charge corrections, 13 runs: 2 to 3 s each on 4 vCPUs (AMD EPYC), summing to 30 s.", "Its runs, timed or not, include those on the perfect crystal, and the semilocal search for the defect's structures."]}}